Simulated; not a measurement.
{"formula": "Sr2Zn5Sn3", "space_group": "P4mm", "property": "Bader charges", "method": {"name": "r²SCAN, with Bader's analysis of the density", "program": "our DFT code", "known_error": "In our tests on over 100 crystals, our DFT code's and VASP's mean charges of an element differed by 0.01 e in the median, and by about 0.3 e at most, in perchlorates, where our DFT code's match a calculation with all the electrons."}, "notes": ["Sites are numbered by element in the order of the structure's list, and are given only where an element's atoms differ by 0.05 e or more.", "A Bader charge is not an oxidation state: in a salt it's usually smaller, and in an alloy it also counts how the atoms share the space.", "Our own script averages the atoms' charges, and gives any maximum of the density on a bond between two like atoms of a non-metal or metalloid to those atoms.", "Electrons between the atoms, as in an electride, count as an atom's unless the density has a maximum there.", "The values leave out spin–orbit coupling."], "structure": {"cell": {"a": 4.485, "c": 11.551}, "sites": [["Sr", "1a", 0, 0, 0], ["Sr", "1b", 0.5, 0.5, 0.4911], ["Zn", "1a", 0, 0, 0.3741], ["Zn", "2c", 0.5, 0, 0.2645], ["Zn", "2c", 0.5, 0, 0.7426], ["Sn", "1a", 0, 0, 0.6073], ["Sn", "1b", 0.5, 0.5, 0.1267], ["Sn", "1b", 0.5, 0.5, 0.876]], "relaxed_in": "r²SCAN", "starting_structure": "a guess, made by putting other elements into another crystal's structure, and relaxing or resizing it with learned potentials"}, "values": {"mean_charges_e": {"Sr": 1.39, "Zn": -0.12, "Sn": -0.72}, "charges_of_unlike_sites_e": {"Zn1": -0.33, "Zn2": -0.13, "Zn3": -0.01}, "mean_basin_volumes_Å3": {"Sr": 20.2, "Zn": 19.5, "Sn": 31.5}}, "ground_state": {"method": "r²SCAN", "program": "our DFT code", "energy_above_hull_meV_per_atom": 41, "magnetic_order": "none"}, "notes_on_the_results": {"notes": ["The remaining notes are on the crystal's structure and ground state.", "Another structure of this formula, one from Alexandria in space group Ibam, lies 21 meV per atom below the crystal."]}, "run_times": {"this_property": ["Our DFT code, r²SCAN single point with Bader charges (10 atoms, 384 k-points): 44 s on 4 vCPUs (AMD EPYC)."]}}